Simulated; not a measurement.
{"formula": "C14H8Cl4K2O5", "space_group": "C2/c", "property": "effective masses", "method": {"name": "r²SCAN+rVV10 without spin–orbit coupling or phonons, as the bare bands' conductivity masses, averaged over each edge's carriers at 300 K", "program": "The DFT code and BoltzTraP2 26.3.1"}, "notes": ["The layers lie in the bc plane.", "A carrier's mass is the harmonic mean over directions.", "The distance to the next band is the least at one k-point, among the states within 0.1 eV of the edge.", "A density-of-states mass gives the effective density of states at 300 K, and can lie under the conductivity mass where a band isn't parabolic.", "Values are capped at 50 mₑ. A heavier mass is only rough, and the interpolation's noise can make it far too light.", "Coordinates of k are in the reciprocal axes of the conventional cell.", "The remaining notes are on the crystal's structure and ground state.", "The gap in r²SCAN+rVV10 is typically 20 to 30% too narrow, by our tests."], "caution": "Some of these results are doubtful; see the notes after them.", "values": {"electron_mass_mₑ": 4.4, "electron_masses_by_direction_mₑ": {"along b": 2.8, "along c": 3.3, "normal to the bc plane": "over 50"}, "electron_mass_within_layers_mₑ": 3.0, "electron_density_of_states_mass_mₑ": 3.6, "effective_density_of_conduction_states_at_300_K_per_cm3": 1.7e+20, "conduction_bottom_at": "Γ", "distance_to_the_next_conduction_band_eV": 0.0, "hole_mass_mₑ": 14, "hole_masses_by_direction_mₑ": {"along b": 5.8, "at 2° from the normal to the ab plane": 39, "at 2° from a": "over 50"}, "hole_mass_within_layers_mₑ": 10, "hole_density_of_states_mass_mₑ": 11, "effective_density_of_valence_states_at_300_K_per_cm3": 8.8e+20, "valence_top_at": "zone-boundary point k = (0.5, 0.5, 0)", "distance_to_the_next_valence_band_eV": 0.0}, "structure": {"cell": {"a": 31.511, "b": 4.124, "c": 12.873, "beta": 94.52}, "sites": [["K", "8f", 0.0325, 0.2235, 0.3938], ["H", "8f", 0.0219, 0.3519, 0.7247], ["H", "8f", 0.1129, 0.057, 0.7583], ["H", "8f", 0.187, 0.2615, 0.7707], ["H", "8f", 0.2066, 0.2095, 0.9809], ["C", "8f", 0.071, 0.2874, 0.1127], ["C", "8f", 0.1168, 0.1814, 0.1124], ["C", "8f", 0.1336, -0.0001, 0.6976], ["C", "8f", 0.1439, 0.2496, 0.0346], ["C", "8f", 0.175, 0.1142, 0.7053], ["C", "8f", 0.186, 0.1466, 0.0412], ["C", "8f", 0.2009, 0.0373, 0.6265], ["O", "4e", 0, 0.792, 0.25], ["O", "8f", 0.0475, 0.2779, 0.029], ["O", "8f", 0.0591, 0.3701, 0.2002], ["Cl", "8f", 0.1273, 0.4753, 0.9243], ["Cl", "8f", 0.2469, 0.3258, 0.3651]], "relaxed_in": "r²SCAN+rVV10", "starting_structure": "a measured one from the Crystallography Open Database"}, "ground_state": {"method": "r²SCAN+rVV10", "program": "dft", "energy_above_hull_meV_per_atom": 253, "magnetic_order": "none"}, "notes_on_the_results": {"notes": ["Electrons, whose edge lies at Γ: 2.79 mₑ along b, 3.26 along c and 63 normal to the bc plane, with a harmonic mean of 4.41. Within the layers the mass runs from 2.79 mₑ along b to 3.27 along c, with a harmonic mean of 3.01. Their density-of-states mass, with all bands and valleys, is 3.55 mₑ. At the edge's own wavevector, the next band lies 0.10 eV higher. Among the states within 0.1 eV of the edge, that vertical distance falls to zero.", "Holes, whose edge lies at the zone-boundary point k = (0.5, 0.5, 0): 5.82 mₑ along b, 38.7 at 2° from the normal to the ab plane and 100 at 2° from a, with a harmonic mean of 14.5. Within the layers the mass runs from 5.82 mₑ along b to 39.1 along c, with a harmonic mean of 10.1. Their density-of-states mass, with all bands and valleys, is 10.7 mₑ. At the edge's own wavevector, the next band lies 0.01 eV lower. Among the states within 0.1 eV of the edge, that vertical distance falls to zero.", "A check of the slopes at some points suggests that the interpolation makes the holes about 11% too heavy."], "on_the_method": {"known_error": "We have no test on bands as narrow as its electrons' and holes', whose masses depend strongly on the functional, and whose real carriers often hop as small polarons."}}, "run_times": {"this_property": ["r²SCAN+rVV10 single point with band energies, 6 runs (66 atoms, 20 k-points): from 13 s (bands at 1 k-point) to 3.6 min (bands at 320 k-points) on 16 vCPUs (AMD EPYC), summing to 8.4 min.", "BoltzTraP2, band interpolation and Boltzmann transport (66 atoms, 13 bands, 96 irreducible k-points): 5 s on 4 vCPUs (AMD EPYC).", "Together these used 2.3 vCPU-hours."]}}